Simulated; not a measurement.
{"formula": "ZnSiO3", "space_group": "C2/c", "property": "band gap", "method": {"name": "HSE06, without phonons or spin–orbit coupling, but for the values that name the coupling", "program": "dft"}, "notes": ["Coordinates of k are in the reciprocal axes of the conventional cell.", "The remaining notes are on the crystal's structure and ground state.", "The measured crystal that matches it was made under high pressure, and may be only metastable at normal pressure."], "structure": {"cell": {"a": 9.8, "b": 9.204, "c": 5.294, "beta": 111.73}, "sites": [["Zn", "4e", 0, 0.109, 0.25], ["Zn", "4e", 0, 0.7661, 0.25], ["Si", "8f", 0.1976, 0.4154, 0.2334], ["O", "8f", 0.1207, 0.2606, 0.1253], ["O", "8f", 0.1231, 0.0865, 0.644], ["O", "8f", 0.1448, 0.4735, 0.4737]], "relaxed_in": "r²SCAN", "starting_structure": "a calculated one from the Materials Project"}, "values": {"band_gap_eV": 5.55, "gap_type": "indirect", "valence_top_at": "zone-boundary point k = (0, 1, 0)", "conduction_bottom_at": "Γ", "least_direct_gap_eV": 5.7, "least_direct_gap_at": "Γ", "band_gap_with_spin_orbit_eV": 5.55}, "ground_state": {"method": "r²SCAN", "program": "dft", "energy_above_hull_meV_per_atom": 28, "band_gap_eV": 4.21, "magnetic_order": "none"}, "notes_on_the_results": {"notes": ["Spin–orbit coupling doesn't change the gap in r²SCAN on this structure, and so is taken not to change HSE06's.", "The remaining notes are on the crystal's structure and ground state.", "The crystal's relaxation began in space group P2_1/c with 40 atoms in the primitive cell, and ended within 0.03 Å of the higher symmetry of space group C2/c."], "on_the_method": {"known_error": "In our tests on crystals other than halides to which it gave 4 to 6 eV, HSE06 missed 14 measured band gaps by 0.4 eV on average, nearly always too narrow, and 28 edges of absorption by as much, either way."}}, "run_times": {"this_property": ["HSE06 single point with band energies (20 atoms, 24 k-points, bands at 1 k-point): 16 s on 16 vCPUs (AMD EPYC).", "r²SCAN+SOC single point with band energies (20 atoms, 45 k-points, with a search for the band edges over many further k-points): 12 s on 16 vCPUs (AMD EPYC).", "Together these used 7.5 vCPU-minutes.", "Of these, the runs added for a study of the band edges with spin–orbit coupling (methods run: r²SCAN+SOC) used 3.2 vCPU-minutes.", "A calculation may also rest on runs that weren't added for it."]}}